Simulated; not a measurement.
{"formula": "Hg2GeSiAs4", "space_group": "I-4", "property": "point defect", "of": {"defect": "Si vacancy"}, "method": {"name": "HSE06 supercell at one k-point, with the atoms held where r²SCAN+rVV10 left them after a search in PBEsol, and corrected for its size", "program": "VASP 6.6.1, with our DFT code for the band gap and the permittivities, and pydefect 0.10.1 for the correction", "known_error": "This sort of defect wasn't checked systematically, but donors' levels deeper than 0.1 eV were 0.3 eV from measured ones on average, and anion vacancies' 0.5 eV; those tests had no host whose gap r²SCAN closes."}, "notes": ["At a charge of −2 or above, the vacancy's holes can bond the anions around it in many ways. So further starting structures brought those anions together, or moved one towards the empty site. The most promising new structures, if any, were also relaxed in r²SCAN+rVV10, and count where it finds them clearly lower. A still lower one isn't ruled out."], "caution": "Some of these results are doubtful; see the notes after them.", "values": {"host_band_gap_eV": 0.09, "stable_charges": [0], "transition_levels": []}, "structure": {"cell": {"a": 5.916, "c": 11.156}, "sites": [["Hg", "2a", 0, 0, 0], ["Hg", "2c", 0, 0.5, 0.25], ["Ge", "2b", 0, 0, 0.5], ["Si", "2d", 0, 0.5, 0.75], ["As", "8g", 0.2171, 0.2558, 0.6277]], "relaxed_in": "r²SCAN+rVV10", "starting_structure": "a calculated one from the Open Quantum Materials Database"}, "ground_state": {"method": "r²SCAN+rVV10", "program": "our DFT code", "energy_above_hull_meV_per_atom": 47, "magnetic_order": "none"}, "notes_on_the_results": {"notes": ["Charges from +2 to −4 were calculated, in a supercell of 48 atoms whose images lie 10.9 Å apart. There, at one mean-value k-point, away from Γ, VASP relaxed 40 defect structures with PBEsol, and then, with r²SCAN+rVV10, the best at each charge that the defect held. A relaxation stops, often at its first step in the second functional, once it is predicted to gain under 4 meV more in the first or 8 meV in the second, and that gain is counted. One that runs out of steps may have up to 50 meV left. The size correction (after Kumagai and Oba) uses a static permittivity of 24, from our DFT code's perturbation theory with r²SCAN. That functional gives this crystal next to no gap, so the permittivity is a rough one, from a coarse k-mesh that avoids the points of high symmetry.", "VASP then ran HSE06 on three of the defect's structures and on the perfect cell, with the atoms held. Those are the states that were stable in r²SCAN or might become so, and the hybrid hasn't tested any other charge. The valence-band top is the perfect cell's highest level, moved by r²SCAN's step from its k-point to the true top, and the gap of 0.1 eV is HSE06's by our DFT code. Spin–orbit coupling is left out, and may narrow that gap by up to a few tenths of an eV.", "The defect is neutral at every Fermi level, with no level found in the gap. No positive state was found to be stable in the gap (though the crossing (+2/0) lies only 0.01 eV inside the valence band). No negative state was found to be stable in the gap.", "Counting from the valence-band top, the study from r²SCAN+rVV10's energies, in the same gap, has no level in the gap.", "At a charge of 0, one As atom nearby moves 2.1 Å, into the empty site, and then has 3 As at 2.46 to 2.49 Å.", "At a charge of 0 it has in effect become As on Si's site beside a vacancy of As. No barrier to that change was calculated, so a plain vacancy may persist, with other levels. Only the nearest neighbours are listed, so longer bonds may be left out.", "In r²SCAN+rVV10 the crystal's bands meet or nearly do, so its step to the valence-band top is rough.", "The remaining notes are on the crystal's structure and ground state.", "The ground state's bands, in r²SCAN+rVV10, touch or overlap only slightly, and that functional can close a real gap."]}, "run_times": {"this_property": ["Our DFT code, r²SCAN single point, 2 runs (8 atoms): 8 s (4×4×4 k-mesh) and 14 s (200 k-points) on 4 vCPUs (AMD EPYC).", "Our DFT code, r²SCAN single point with band energies, 5 runs (8 atoms): from 7 s (5×5×5 k-mesh, bands at 4 k-points) to 30 s (128 k-points, bands at 98 k-points) on 4 vCPUs (AMD EPYC), summing to 80 s.", "Our DFT code, r²SCAN single point with band energies (8 atoms, 128 k-points, bands at 545 k-points): 30 s on 16 vCPUs (AMD EPYC).", "Our DFT code, HSE06 single point with band energies, 4 runs (8 atoms, 75 k-points, bands at 3 k-points): 66 s to 1.8 min each on 16 vCPUs (AMD EPYC), summing to 5.3 min.", "Our DFT code, r²SCAN DFPT permittivity and Born charges with their ground state (8 atoms, 4×4×4 k-mesh): 3.0 min on 16 vCPUs (AMD EPYC).", "Our DFT code, r²SCAN DFPT Γ-point phonons with their ground state (8 atoms, 4×4×4 k-mesh): 11 min on 16 vCPUs (AMD EPYC).", "pydefect, finite-size charge corrections, 39 runs: 2 to 3 s each on 4 vCPUs (AMD EPYC), summing to 97 s.", "Its runs, timed or not, include those on the perfect crystal, and the semilocal search for the defect's structures."]}}